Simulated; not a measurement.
{"formula": "CaRuIrB2", "space_group": "I-4m2", "property": "electric field gradients and quadrupole couplings", "method": {"name": "r²SCAN", "program": "dft", "known_error": "These runs use's own PAW data, which differ from the ground state's."}, "notes": ["The gradients are for atoms at rest. Vzz is the tensor's principal value of largest size. A coupling is the size of eQVzz/h, for the isotope's tabulated quadrupole moment Q (Stone, IAEA, INDC(NDS)-0833, 2021).", "Spin–orbit coupling is left out, which can move the gradients at and beside Ir. In our tests it moved some heavy elements' by next to nothing, and Bi's in Bi₂Se₃ by over half."], "caution": "Some of these results are doubtful; see the notes after them.", "values": {"sites": {"Ca": {"Vzz_1e21_V_per_m2": -4.06, "asymmetry": 0.0, "isotope": "43Ca", "quadrupole_coupling_size_MHz": 4.0, "highest_NQR_line_MHz": 0.858}, "Ru": {"Vzz_1e21_V_per_m2": 12.8, "asymmetry": 0.0, "isotope": "101Ru", "quadrupole_coupling_size_MHz": 142, "highest_NQR_line_MHz": 42.7}, "Ir": {"Vzz_1e21_V_per_m2": 41.5, "asymmetry": 0.0, "Vzz_axis": "along c", "isotope": "191Ir", "quadrupole_coupling_size_MHz": 819, "highest_NQR_line_MHz": 409}, "B": {"Vzz_1e21_V_per_m2": 1.82, "asymmetry": 0.01, "isotope": "11B", "quadrupole_coupling_size_MHz": 1.78, "highest_NQR_line_MHz": 0.891}}}, "structure": {"cell": {"a": 3.971, "c": 9.781}, "sites": [["Ca", "2a", 0, 0, 0], ["Ru", "2c", 0, 0.5, 0.25], ["Ir", "2d", 0, 0.5, 0.75], ["B", "4e", 0, 0, 0.3171]], "relaxed_in": "r²SCAN", "starting_structure": "a calculated one from the Alexandria database"}, "ground_state": {"method": "r²SCAN", "program": "dft", "energy_above_hull_meV_per_atom": 38, "magnetic_order": "none"}, "notes_on_the_results": {"notes": ["By Löwdin's projections in the DFT code, Ir's d orbitals hold 7.86 electrons, and dxy + dx²−y² − (dxz + dyz)/2 − dz² is −0.40, with z along the axis of Vzz. These counts move charge from anions to cations, so they compare only between sites with like neighbours, and to about 0.03 electron. A positive imbalance makes Vzz more positive, but uneven p orbitals, which aren't counted, often outweigh it.", "The gradient at Ir is less sure than the known error says.", "At Ca, Ru and B, a coarser mesh of k-points may change the gradient by up to a quarter, or by 0.04 × 10²¹ V/m² where it is small."]}, "run_times": {"this_property": ["r²SCAN single point with electric field gradients (5 atoms, 5,400 k-points): 24 s on 4 vCPUs (Intel Xeon).", "r²SCAN single point with electric field gradients on a coarser k-mesh as a check (5 atoms, 3,087 k-points): 14 s on 4 vCPUs (Intel Xeon).", "r²SCAN single point (5 atoms, 1,125 k-points): 13 s on 4 vCPUs (AMD EPYC).", "Together these used 3.4 vCPU-minutes."]}}